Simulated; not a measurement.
{"formula": "Ir5Pt", "space_group": "Cmmm", "property": "electric field gradients and quadrupole couplings", "method": {"name": "r²SCAN", "program": "dft", "known_error": "These runs use's own PAW data, which differ from the ground state's."}, "notes": ["The gradients are for atoms at rest. Vzz is the tensor's principal value of largest size. A coupling is the size of eQVzz/h, for the isotope's tabulated quadrupole moment Q (Stone, IAEA, INDC(NDS)-0833, 2021). A site's number counts its element's sites in the structure's order.", "Spin–orbit coupling is left out, which can move the gradients at and beside Ir and Pt. In our tests it moved some heavy elements' by next to nothing, and Bi's in Bi₂Se₃ by over half."], "caution": "Some of these results are doubtful; see the notes after them.", "structure": {"cell": {"a": 3.856, "b": 11.606, "c": 3.857}, "sites": [["Ir", "2a", 0, 0, 0], ["Ir", "4i", 0, 0.3314, 0], ["Ir", "4j", 0, 0.1708, 0.5], ["Pt", "2c", 0.5, 0, 0.5]], "relaxed_in": "r²SCAN", "starting_structure": "a calculated one from the Alexandria database"}, "values": {"sites": {"Ir1": {"Vzz_1e21_V_per_m2": -1.64, "asymmetry": 0.08, "Vzz_axis": "along b", "isotope": "191Ir", "quadrupole_coupling_size_MHz": 32.3, "highest_NQR_line_MHz": 16.2}, "Ir2": {"Vzz_1e21_V_per_m2": 1.49, "asymmetry": 0.49, "Vzz_axis": "along c", "isotope": "191Ir", "quadrupole_coupling_size_MHz": 29.3, "highest_NQR_line_MHz": 15.2}, "Ir3": {"Vzz_1e21_V_per_m2": 1.87, "asymmetry": 0.66, "Vzz_axis": "along a", "isotope": "191Ir", "quadrupole_coupling_size_MHz": 36.8, "highest_NQR_line_MHz": 19.7}, "Pt": {"Vzz_1e21_V_per_m2": null}}}, "ground_state": {"method": "r²SCAN", "program": "dft", "energy_above_hull_meV_per_atom": 46, "magnetic_order": "none"}, "notes_on_the_results": {"notes": ["In 10²¹ V/m², Vzz comes out as −0.85 (asymmetry 0.31) at Pt. That isn't given as a value, since it changes much with the k-points.", "At Ir1, a coarser mesh of k-points changes the gradient by 21%.", "At Ir2, a coarser mesh of k-points changes the gradient by 15%.", "At Ir3, a coarser mesh of k-points changes the gradient by 20%.", "By Löwdin's projections in the DFT code, Ir1's d orbitals hold 7.91 electrons, and dxy + dx²−y² − (dxz + dyz)/2 − dz² is +0.02, with z along the axis of Vzz; Ir2's d orbitals hold 7.87 electrons, and dxy + dx²−y² − (dxz + dyz)/2 − dz² is 0.00, with z along the axis of Vzz; Ir3's d orbitals hold 7.85 electrons, and dxy + dx²−y² − (dxz + dyz)/2 − dz² is +0.01, with z along the axis of Vzz. These counts move charge from anions to cations, so they compare only between sites with like neighbours, and to about 0.03 electron. A positive imbalance makes Vzz more positive, but uneven p orbitals, which aren't counted, often outweigh it.", "The gradient at Ir1, Ir2 and Ir3 is less sure than the known error says.", "The remaining notes are on the crystal's structure and ground state.", "Another structure of this formula, one from Alexandria in space group P4/mmm, lies 16 meV per atom below the crystal."]}, "run_times": {"this_property": ["r²SCAN single point with electric field gradients (6 atoms, 4,500 k-points): 71 s on 4 vCPUs (Intel Xeon).", "r²SCAN single point with electric field gradients on a coarser k-mesh as a check (6 atoms, 2,112 k-points): 50 s on 4 vCPUs (Intel Xeon).", "r²SCAN single point (6 atoms, 972 k-points): 47 s on 4 vCPUs (Intel Xeon).", "Together these used 11 vCPU-minutes."]}}